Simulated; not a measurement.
{"formula": "C20H20F4N8O10", "space_group": "P-1", "property": "refractive index and optical absorption", "method": {"name": "r²SCAN+rVV10 by independent particles, moved to HSE06's gap, without excitons, local fields, phonons or spin–orbit coupling", "program": "dft", "known_error": "In our tests on three crystals of molecules or rare-gas atoms the refractive index was 6 to 9% too high, partly because their relaxed cells are denser than the measured ones."}, "notes": ["Local fields, which are strong in a molecule or a molecular ion, would lower the index most along its bonds, and can halve the birefringence, though they hardly changed a carbonate's.", "The onsets rest on HSE06's gap, which is too narrow in such crystals, and leave out excitons, which lower a real edge and so take back much of that error, or reverse it. In our two tests, that gap lay 0.3 and 0.4 eV above the measured edge of absorption.", "Coordinates of k are in the reciprocal axes of the conventional cell.", "The remaining notes are on the crystal's structure and ground state.", "In a crystal of molecules, the gap in r²SCAN+rVV10 was typically 35 to 45% narrower than by G₀W₀ in our tests."], "structure": {"cell": {"a": 6.844, "b": 8.408, "c": 10.114, "alpha": 97.88, "beta": 97.92, "gamma": 99.06}, "sites": [["C", "2i", 0.0228, 0.1481, 0.0877], ["C", "2i", 0.1276, 0.7347, 0.4935], ["C", "2i", 0.1398, 0.9951, 0.9121], ["C", "2i", 0.2039, 0.645, 0.2663], ["C", "2i", 0.2895, 0.3222, 0.7094], ["C", "2i", 0.2911, 0.9299, 0.373], ["C", "2i", 0.291, 0.8125, 0.268], ["C", "2i", 0.3276, 0.5451, 0.8916], ["C", "2i", 0.4178, 0.6496, 0.8192], ["C", "2i", 0.4525, 0.5963, 0.6852], ["H", "2i", 0.0265, 0.7366, 0.8852], ["H", "2i", 0.0669, 0.4997, 0.3899], ["H", "2i", 0.1569, 0.1448, 0.1598], ["H", "2i", 0.1742, 0.999, 0.8106], ["H", "2i", 0.1977, 0.3029, 0.8923], ["H", "2i", 0.2091, 0.9825, 0.5595], ["H", "2i", 0.2752, 0.9885, 0.9806], ["H", "2i", 0.2976, 0.5807, 0.9931], ["H", "2i", 0.3524, 0.0577, 0.375], ["H", "2i", 0.4022, 0.3871, 0.5422], ["O", "2i", 0.0553, 0.701, 0.5934], ["O", "2i", 0.0744, 0.1455, 0.9546], ["O", "2i", 0.1936, 0.5329, 0.1725], ["O", "2i", 0.2293, 0.1781, 0.6592], ["O", "2i", 0.4638, 0.315, 0.3861], ["N", "2i", 0.1305, 0.6183, 0.3844], ["N", "2i", 0.2111, 0.8902, 0.4829], ["N", "2i", 0.2686, 0.3841, 0.8376], ["N", "2i", 0.3804, 0.4328, 0.6386], ["F", "2i", 0.373, 0.8458, 0.16], ["F", "2i", 0.4774, 0.8083, 0.869]], "relaxed_in": "r²SCAN+rVV10", "starting_structure": "a measured one from the Crystallography Open Database"}, "values": {"refractive_index_at_long_wavelengths": 1.71, "electronic_permittivity": 2.92, "refractive_index_at_589_nm": 1.75, "refractive_index_at_589_nm_by_polarisation": {"at 29° from a": 1.47, "nearly perpendicular to the ac plane": 1.86, "at 19° from c": 1.88}, "birefringence_at_long_wavelengths": 0.369, "birefringence_at_589_nm": 0.411, "abbe_number": 24, "onset_of_direct_absorption_at_1_per_μm_eV": 4.33, "onset_above_band_gap_eV": 0.02, "onset_of_direct_absorption_at_10_per_μm_eV": 4.49, "direct_absorption_at_589_nm_per_μm": 0, "efficiency_of_an_ideal_solar_cell_0.5_μm_thick_by_direct_absorption_percent": 0.0}, "ground_state": {"method": "r²SCAN+rVV10", "program": "dft", "energy_above_hull_meV_per_atom": 218, "magnetic_order": "none"}, "notes_on_the_results": {"notes": ["Every transition is moved up by 0.98 eV, which makes the least direct gap 4.31 eV, as in HSE06. That is also its band gap, to within 0.02 eV.", "The transition across r²SCAN+rVV10's least direct gap, at the zone-boundary point k = (0.5, 0, −0.5), is weak: its Kane energy 2|p|²/m is 0.18 eV, as a mean over polarisations. The first transition at that point whose mean Kane energy is 1 eV or more lies 0.80 eV higher.", "Some polarisation reaches 1 per μm at 4.31 eV, and at 4.58 eV all of them do, a spread of 0.27 eV. The first polarisation lies at 21° from c and the last at 28° from a, 88° apart.", "Up to 11 eV, the mean ε₂, smoothed by 0.1 eV, has peaks of 3.5 at 4.9 eV, 3.5 at 6.3 eV, 3.4 at 7.8 eV and 1.3 at 9.4 eV.", "The remaining notes are on the crystal's structure and ground state.", "Its volume ends 5% smaller than in the measured structure from which it began. The calculation leaves out thermal and zero-point expansion."]}, "run_times": {"this_property": ["HSE06 single point with band energies (62 atoms, 12 k-points, bands at 6 k-points): 22 s on 16 vCPUs (AMD EPYC).", "r²SCAN+rVV10 single point with independent-particle optics (62 atoms, 36 k-points, 256 bands, k·p interpolation between the k-points): 40 s on 16 vCPUs (AMD EPYC).", "r²SCAN+rVV10 single point with independent-particle optics (62 atoms, 36 k-points, 1 k-point for the optics, 85 empty bands): 59 s on 16 vCPUs (Intel Xeon).", "Together these used 32 vCPU-minutes."]}}